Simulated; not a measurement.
{"formula": "Ca2FePt3Si4", "space_group": "P-4m2", "property": "magnetic moments under pressure", "method": {"name": "r²SCAN, from cells of slightly less and more volume with the shape and atoms relaxed, at 0 K", "program": "dft", "known_error": "In our tests of r²SCAN on three strongly magnetic metals, the net moment's fall with pressure was within 12% of the measured one in two of them, but three times too small in YFe₂, and in 29 crystals whose d ln m/d ln V was 1 or more, another meta-GGA found no magnetic order in half, and typically differed by a factor of two in the rest."}, "notes": ["The values leave out spin–orbit coupling.", "The remaining notes are on the crystal's structure and ground state.", "r²SCAN puts the magnetic metals Cr, Fe and Co too low in energy beside many of their compounds, so one that has been made can seem unstable, most of all where that element is among its competing phases.", "r²SCAN can give a metal moments that are too large, or that the real one lacks, and can choose the wrong order."], "values": {"log_moment_slope_with_log_volume": 1.31, "hydrostatic_bulk_modulus_GPa": 126}, "structure": {"cell": {"a": 4.126, "c": 10.039}, "sites": [["Ca", "2g", 0, 0.5, 0.2493], ["Fe", "1a", 0, 0, 0], ["Pt", "1b", 0.5, 0.5, 0], ["Pt", "2g", 0, 0.5, 0.6274], ["Si", "1c", 0.5, 0.5, 0.5], ["Si", "1d", 0, 0, 0.5], ["Si", "2g", 0, 0.5, 0.8722]], "relaxed_in": "r²SCAN", "starting_structure": "a calculated one from the Alexandria database"}, "ground_state": {"method": "r²SCAN", "program": "dft", "energy_above_hull_meV_per_atom": 19, "magnetic_order": "antiferromagnetic"}, "notes_on_the_results": {"notes": ["With 2% less and more volume (steps of 0.02 in ln V), and the shape and atoms relaxed, in the same magnetic order, the pressure changes by +2.63 and −2.40 GPa, which is a bulk modulus of 126 GPa. Each 1% of volume changes a by 0.38% and c by 0.24%.", "The integral of the spin density's size, which is 0.32 μB per atom, changes by −2.79% when squeezed and by +2.46% when stretched, so d ln m/d ln V is 1.31."]}, "run_times": {"this_property": ["r²SCAN relaxation in a fixed cell, 5 runs (20 atoms, 294 k-points, spin-polarised): from 44 s (1 step) to 94 s (4 steps) on 16 vCPUs (AMD EPYC), summing to 5.8 min."]}}